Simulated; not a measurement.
{"formula": "Zr2NiPt", "space_group": "P2_1/m", "property": "electric field gradients and quadrupole couplings", "method": {"name": "r²SCAN", "program": "our DFT code", "known_error": "These runs use's own PAW data, which differ from the ground state's."}, "notes": ["The gradients are for atoms at rest. Vzz is the tensor's principal value of largest size. A coupling is the size of eQVzz/h, for the isotope's tabulated quadrupole moment Q (Stone, IAEA, INDC(NDS)-0833, 2021). A site's number counts its element's sites in the structure's order.", "Spin–orbit coupling is left out, which can move the gradients at and beside Pt. In our tests it moved some heavy elements' by next to nothing, and Bi's in Bi₂Se₃ by over half.", "We haven't compared a gradient at Pt with measurement, so the known error doesn't cover it."], "caution": "Some of these results are doubtful; see the notes after them.", "structure": {"cell": {"a": 5.394, "b": 4.161, "c": 6.737, "beta": 108.49}, "sites": [["Zr", "2e", 0.214, 0.25, 0.433], ["Zr", "2e", 0.223, 0.25, 0.9261], ["Ni", "2e", 0.6797, 0.25, 0.2977], ["Pt", "2e", 0.6712, 0.25, 0.7907]], "relaxed_in": "r²SCAN", "starting_structure": "a calculated one from the Alexandria database"}, "values": {"sites": {"Zr1": {"Vzz_1e21_V_per_m2": 1.44, "asymmetry": 0.72, "isotope": "91Zr", "quadrupole_coupling_size_MHz": 6.15, "highest_NQR_line_MHz": 1.7}, "Zr2": {"Vzz_1e21_V_per_m2": -2.2, "asymmetry": 0.04, "isotope": "91Zr", "quadrupole_coupling_size_MHz": 9.34, "highest_NQR_line_MHz": 2.8}, "Ni": {"Vzz_1e21_V_per_m2": -4.0, "asymmetry": 0.96, "isotope": "61Ni", "quadrupole_coupling_size_MHz": 15.7, "highest_NQR_line_MHz": 8.97}, "Pt": {"Vzz_1e21_V_per_m2": 29.4, "asymmetry": 0.4, "Vzz_axis": "along c"}}}, "ground_state": {"method": "r²SCAN", "program": "our DFT code", "energy_above_hull_meV_per_atom": 2, "magnetic_order": "none"}, "notes_on_the_results": {"notes": ["By Löwdin's projections in our DFT code, Pt's d orbitals hold 8.87 electrons, and dxy + dx²−y² − (dxz + dyz)/2 − dz² is −0.04, with z along the axis of Vzz. These counts move charge from anions to cations, so they compare only between sites with like neighbours, and to about 0.03 electron. A positive imbalance makes Vzz more positive, but uneven p orbitals, which aren't counted, often outweigh it.", "The gradient at Pt is what is left of large parts that cancel.", "The gradient at Ni is less sure than the known error says. In our repeats of gradients over 0.3 × 10²¹ V/m² that passed our other checks, our DFT code's and VASP's sizes differed by over a quarter at 17 of 48 sites of Ni, against 4% of the sites of most other elements.", "At Zr1, Zr2 and Ni, a coarser mesh of k-points may change the gradient by up to a quarter, or by 0.04 × 10²¹ V/m² where it is small.", "Where the asymmetry is near 1, Vzz's sign and axis say little."]}, "run_times": {"this_property": ["Our DFT code, r²SCAN single point with electric field gradients (8 atoms, 2,688 k-points): 2.0 min on 16 vCPUs (Intel Xeon).", "Our DFT code, r²SCAN single point with electric field gradients on a coarser k-mesh as a check (8 atoms, 1,260 k-points): 60 s on 4 vCPUs (Intel Xeon).", "Our DFT code, r²SCAN single point (8 atoms, 616 k-points): 19 s on 16 vCPUs (AMD EPYC).", "Together these used 41 vCPU-minutes."]}}